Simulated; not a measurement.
{"formula": "C6H8N2O3S", "space_group": "P2_1/c", "property": "band gap", "method": {"name": "HSE06, without phonons or spin–orbit coupling, but for the values that name the coupling", "program": "dft", "known_error": "In our tests on crystals of molecules or rare-gas atoms, HSE06's gap was 2 to 4.6 eV narrower than our G₀W₀'s and 3.8 narrower than one measured band gap, though 0.3 above one edge of absorption."}, "notes": ["HSE06's band edges were sought on its k-mesh, at points where the ground state's bands lie at or near their edges, and where its own levels pointed to a narrower gap. So a place that symmetry doesn't fix is usually taken from those bands, and is only rough.", "Coordinates of k are in the reciprocal axes of the conventional cell."], "structure": {"cell": {"a": 5.355, "b": 8.466, "c": 16.184, "beta": 93.95}, "sites": [["C", "4e", 0.0477, 0.1824, 0.401], ["C", "4e", 0.0991, 0.675, 0.4564], ["C", "4e", 0.1199, 0.2354, 0.5459], ["C", "4e", 0.1732, 0.7278, 0.6036], ["C", "4e", 0.1928, 0.1636, 0.4743], ["C", "4e", 0.2423, 0.6575, 0.5298], ["H", "4e", 0.0101, 0.0112, 0.3088], ["H", "4e", 0.1604, 0.6209, 0.4005], ["H", "4e", 0.1336, 0.1865, 0.2776], ["H", "4e", 0.2624, 0.7474, 0.7291], ["H", "4e", 0.3021, 0.0572, 0.3373], ["H", "4e", 0.3614, 0.0929, 0.4753], ["H", "4e", 0.4135, 0.5891, 0.5323], ["H", "4e", 0.4223, 0.6096, 0.6793], ["O", "4e", 0.1304, 0.1724, 0.703], ["O", "4e", 0.4231, 0.1323, 0.1598], ["O", "4e", 0.4825, 0.0893, 0.6259], ["N", "4e", 0.1263, 0.1062, 0.3263], ["N", "4e", 0.3258, 0.7125, 0.6747], ["S", "4e", 0.306, 0.216, 0.6391]], "relaxed_in": "r²SCAN+rVV10", "starting_structure": "a measured one from the Crystallography Open Database"}, "values": {"band_gap_eV": 4.4, "gap_type": "indirect, but nearly direct", "valence_top_at": "near k = (0.4, 0, −0.5)", "conduction_bottom_at": "zone-boundary point k = (0.5, 0.5, 0)", "least_direct_gap_eV": 4.43, "least_direct_gap_at": "zone-boundary point k = (0.5, 0, 0)", "band_gap_with_spin_orbit_eV": 4.41}, "ground_state": {"method": "r²SCAN+rVV10", "program": "dft", "energy_above_hull_meV_per_atom": 170, "band_gap_eV": 3.6, "magnetic_order": "none"}, "notes_on_the_results": {"notes": ["The gap with spin–orbit coupling is HSE06's, plus the 0.01 eV that the coupling adds to the gap in r²SCAN on this structure."]}, "run_times": {"this_property": ["HSE06 single point with band energies (80 atoms, 8 k-points, bands at 5 k-points): 32 s on 32 vCPUs (Intel Xeon).", "r²SCAN single point, 2 runs (80 atoms): 4 s (12 k-points) and 10 s (60 k-points) on 16 vCPUs (AMD EPYC).", "r²SCAN single point with band energies, 2 runs (80 atoms, 12 k-points): 13 s (bands at 46 k-points) and 31 s (bands at 21 k-points) on 16 vCPUs.", "r²SCAN+SOC single point with band energies (80 atoms, 12 k-points, with a search for the band edges over many further k-points): 62 s on 16 vCPUs (Intel Xeon).", "Together these used 49 vCPU-minutes.", "Of these, the runs added for a study of the band edges with spin–orbit coupling (methods run: r²SCAN, r²SCAN+SOC) used 32 vCPU-minutes.", "A calculation may also rest on runs that weren't added for it."]}}